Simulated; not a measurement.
{"formula": "KNa2PuO5", "space_group": "Immm", "property": "magnetic ground state among collinear orders", "method": {"name": "r²SCAN", "program": "dft", "known_error": "On compounds of Ce, Yb and the actinides in our tests, it told rightly whether a magnet has a net moment or is an antiferromagnet in 29 of 41, and gave moments to 30 of 43 that have no magnetic order."}, "notes": ["The moments are spins alone, and a site's is that within a sphere whose radius is about 0.4 of its atom's shortest bond.", "A label such as O2 counts that element's sites, in the structure's order.", "The values with spin–orbit coupling rest on a further run, with no atom moved and the spins started along c. All the others leave it out. A small change in an actinide's spin doesn't show that the coupling matters little.", "A partly filled 5f shell has several states in r²SCAN, and a calculation can end in one that is up to 0.1 eV per atom above the lowest, with another gap and another ranking of the magnetic orders.", "The moments on plutonium are the spins alone, without the orbital moment, which opposes the spin and is usually as large or larger. The real moments on plutonium, and their order, may be quite different, or they may vanish.", "r²SCAN puts the filled 5f levels of plutonium too high and the empty ones too low, so the real gap may be much wider than r²SCAN's, as it was by 1.5 to 2 eV in our tests of three dioxides.", "With spin–orbit coupling a gap in r²SCAN is usually too narrow, so it needn't be nearer the real one than the gap without."], "caution": "Some of these results are doubtful; see the notes after them.", "structure": {"cell": {"a": 4.301, "b": 5.913, "c": 10.816}, "sites": [["K", "2a", 0, 0, 0], ["Na", "4j", 0.5, 0, 0.2775], ["Pu", "2c", 0.5, 0.5, 0], ["O", "2d", 0.5, 0, 0.5], ["O", "8l", 0, 0.2262, 0.3728]], "relaxed_in": "r²SCAN", "starting_structure": "a calculated one from the Alexandria database"}, "values": {"magnetic_order": "antiferromagnetic", "kind_of_order_is_decided_in_this_method": true, "net_moment_μB_per_formula_unit": 0.0, "site_moments_μB": {"Pu": [1.06, -1.06], "O2": [0.05, -0.05]}, "with_spin_orbit": {"sizes_of_spin_moments_μB": {"Pu": 1.0}}, "without_it_on_the_same_k_points": {"sizes_of_spin_moments_μB": {"Pu": 1.06}}, "list_of_orders": [{"order": "the ground state's order (spins opposed in all of the Pu–Pu pairs at 4.30 Å, all at 5.91 Å and half at 6.53 Å)", "energy_meV_per_magnetic_atom": -8.3}, {"order": "spins opposed in all of the Pu–Pu pairs at 4.30 Å, none at 5.91 Å and half at 6.53 Å", "energy_meV_per_magnetic_atom": -8.1}, {"order": "spins opposed in none of the Pu–Pu pairs at 4.30 Å, all at 5.91 Å and half at 6.53 Å", "energy_meV_per_magnetic_atom": -0.2}, {"order": "parallel spins", "energy_meV_per_magnetic_atom": 0}]}, "ground_state": {"method": "r²SCAN", "program": "dft", "energy_above_hull_meV_per_atom": 23}, "notes_on_the_results": {"notes": ["By their coarse meshes of k-points, the list's energies can be several meV off.", "Spins are opposed in all of the Pu–Pu pairs at 4.30 Å and in all at 5.91 Å. The spins form alternating (110) layers, 3.5 Å apart. The pairs that O bridges at over 140° are Pu–O–Pu at 4.30 Å (180°), all opposed.", "This is the lowest state found from six collinear starts. The list's distances and energies, per Pu, are from rougher runs with fewer k-points, on the structure relaxed from parallel spins. With the full k-points, and relaxed only where that promised a gain, this state lies 8.3 meV per Pu below parallel spins. Relaxing this order promised next to no gain, so its structure is the one to which the parallel start relaxed. The list leaves out further states, from 0.0 up."]}}